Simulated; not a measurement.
{"formula": "Mg2NbNi3Sb3", "space_group": "Cc", "property": "band gap", "method": {"name": "HSE06, without phonons or spin–orbit coupling, but for the values that name the coupling", "program": "dft", "known_error": "In our tests on eight compounds of Cr, Fe, Co or Ni without moments, HSE06's gap was always wider than the measured one, by 0.5 to 2.3 eV, about as much as it lay above plain r²SCAN's."}, "notes": ["The change that spin–orbit coupling makes to the gap is from HSE06 made self-consistent with it.", "Coordinates of k are in the reciprocal axes of the conventional cell."], "values": {"band_gap_eV": 0.67, "gap_type": "indirect, but nearly direct", "valence_top_at": "Γ", "conduction_bottom_at": "zone-boundary point k = (0, 1, 0)", "least_direct_gap_eV": 0.68, "least_direct_gap_at": "zone-boundary point k = (0, 1, 0)", "band_gap_with_spin_orbit_eV": 0.66, "least_direct_gap_with_spin_orbit_eV": 0.68}, "structure": {"cell": {"a": 7.361, "b": 12.738, "c": 7.344, "beta": 109.42}, "sites": [["Mg", "4a", 0, 0.0835, 0], ["Mg", "4a", 0.0048, 0.2507, 0.5004], ["Nb", "4a", 0.0059, 0.4169, 0.004], ["Ni", "4a", 0.3628, 0.4162, 0.1212], ["Ni", "4a", 0.3844, 0.2416, 0.6216], ["Ni", "4a", 0.3881, 0.0762, 0.1369], ["Sb", "4a", 0.2465, 0.0839, 0.7541], ["Sb", "4a", 0.2548, 0.2477, 0.2506], ["Sb", "4a", 0.258, 0.4131, 0.7489]], "relaxed_in": "r²SCAN", "starting_structure": "a calculated one from the Open Quantum Materials Database"}, "ground_state": {"method": "r²SCAN", "program": "dft", "energy_above_hull_meV_per_atom": 0, "band_gap_eV": 0.52, "band_gap_with_spin_orbit_eV": 0.52, "magnetic_order": "none"}, "run_times": {"this_property": ["HSE06 single point with band energies, 2 runs (18 atoms): 23 s (18 k-points, bands at 1 k-point) and 99 s (60 k-points, bands at 6 k-points) on 16 vCPUs (AMD EPYC).", "HSE06+SOC single point with band energies (18 atoms, 18 k-points, bands at 1 k-point): 2.4 min on 32 vCPUs (AMD EPYC).", "Together these used 1.8 vCPU-hours."]}}